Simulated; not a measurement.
{"formula": "Y2CuAu3Si4", "space_group": "P-4m2", "property": "optical response and colour of a metal", "method": {"name": "r²SCAN", "program": "dft", "known_error": "In our tests on 21 metals, its reflectance near 633 nm missed the measured one by 4 percentage points in the median, but by 19 to 28 in copper, TiN and AuAl₂, and in an earlier test by 38 in VN."}, "notes": ["The spectrum is that of independent particles, without local fields or spin–orbit coupling. The free electrons' damping isn't calculated, but taken as 0.1 eV. The transitions between bands are smeared by 0.1 eV, and their lifetimes, which would smooth peaks and dips, are left out.", "A reflectance is a flat surface's at normal incidence, and the colour is that of its mirror reflection in daylight. They and ε are means over polarisations. The film is free-standing and has that mean ε, and the sunlight is AM1.5G. The sphere is far smaller than the wavelength, and a value for a range is a mean over photon energy.", "r²SCAN puts the filled d bands of Au too high, so any transitions from them begin too low, in a true metal by some tenths of an eV.", "The lowest plasmon is taken as the first energy at which ε₁ rises through zero with an ε₂ under 2, or under 5 if that zero is sharp. The strongest peak of energy loss can lie far higher. Over 8 eV ε₁ often grazes zero, so the plasmon can be many eV wide, and another zero could have counted. Its energy hasn't been tested against measurement."], "structure": {"cell": {"a": 4.073, "c": 10.774}, "sites": [["Y", "2g", 0, 0.5, 0.2311], ["Cu", "1a", 0, 0, 0], ["Au", "1b", 0.5, 0.5, 0], ["Au", "2g", 0, 0.5, 0.6427], ["Si", "1c", 0.5, 0.5, 0.5], ["Si", "1d", 0, 0, 0.5], ["Si", "2g", 0, 0.5, 0.8687]], "relaxed_in": "r²SCAN", "starting_structure": "a calculated one from the Alexandria database"}, "values": {"unscreened_plasma_energy_of_free_electrons_eV": 3.82, "least_unscreened_plasma_energy_over_polarisations_eV": 2.13, "polarisation_of_plasmon_and_onset": "across c", "lowest_plasmon_eV": 16.25, "interband_onset_eV": null, "reflectance_percent": {"450 nm": 53, "550 nm": 55, "633 nm": 55, "650 nm": 53}, "permittivity_at_633_nm": {"ε1": 9.0, "ε2": 27}, "interband_ε2": {"0.5 eV": 25, "0.75 eV": 20, "1 eV": 21, "1.25 eV": 20, "1.5 eV": 18, "2 eV": 27, "3 eV": 15, "5 eV": 9.3}, "colour_CIELAB": {"L*": 79, "a*": -1, "b*": 2, "C*": 2}, "sunlight_absorbed_by_an_opaque_piece_percent": 46, "daylight_through_a_10_nm_film_percent": 18, "width_of_hyperbolic_range_eV": 0.0, "absorption_of_a_small_sphere_in_water_um2_per_um3": {"400 to 700 nm": 13, "700 to 1350 nm": 5.3}, "mean_interband_ε2_from_800_to_2500_nm": 20}, "ground_state": {"method": "r²SCAN", "program": "dft", "energy_above_hull_meV_per_atom": 58, "magnetic_order": "none"}, "notes_on_the_results": {"notes": ["The free electrons' plasma energy is 3.82 eV (4.4 across c and 2.1 along c). The plasmon is given for light polarised across c, where the crystal conducts best. That polarisation's ε₁ first rises through zero at 1.04 eV, but with an ε₂ of 21 that is too damped to count as a plasmon. The lowest zero that is sharp, or has little loss, is the plasmon at 16.25 eV.", "Up to 8 eV, the mean ε₂ of the transitions between bands has a local peak of 27 at 2.0 eV. For light polarised across c, the ε₂ of the transitions between bands is already over 1 at 0.3 eV, the lowest energy that is looked at, so no onset is given. A clear window, in which it stays under 1 just above the plasmon, is looked for only where the plasmon lies under 5 eV.", "At 633 nm, depending on the polarisation, it reflects 55% across c and 53% along c, a contrast of 2 points.", "The absorption of a small sphere of it in water has no strong, clear peak between 0.5 and 5 eV, but rises to 59 μm² per μm³ by 5 eV. The sphere's plasmon needs ε₁ near −3.5 and a small ε₂.", "From 2.97 eV to 4.56 eV, ε₁ is negative for one polarisation and positive for another, and that is the widest of several such stretches. But to count as hyperbolic it has to be larger in size than ε₂ in both, and no such range is 0.05 eV wide. Within that stretch it comes nearest at 3.61 eV, where ε is −2.6 + 12i across c and 2.9 + 13i along c."]}, "run_times": {"this_property": ["r²SCAN single point with independent-particle optics (10 atoms, 324 k-points, 162-point k-mesh for the optics, 121 bands, k·p interpolation between the k-points): 83 s on 4 vCPUs (AMD EPYC)."]}}